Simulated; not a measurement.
{"formula": "ZnAuF6", "space_group": "R-3", "property": "Mössbauer parameters", "of": {"nucleus": "197Au"}, "method": {"name": "r²SCAN", "program": "dft", "known_error": "Those of linear gold(I) were 11 to 38% too small, and those of square-planar gold(III) up to 1.9 mm/s off, most of all where the measured one is near zero. These runs use the DFT code's usual PAW data, as the ground state did."}, "notes": ["The hyperfine field rests on the calculated magnetic order, leaves out its orbital and dipolar parts, which can be as large, and isn't given as a value. It has hardly been tested at this nucleus, and may be several times off.", "Spin–orbit coupling is left out, which can move the gradients at and beside Au. In our tests it moved some heavy elements' by next to nothing, and Bi's in Bi₂Se₃ by over half.", "The gradients are those of the magnetic state, whose order, uneven filling of the orbitals or slight distortion can give a site a gradient or an asymmetry that the structure's symmetry forbids.", "The line was fitted to shifts from −1.47 to +2.45 mm/s, so one outside that range may be further off.", "The remaining notes are on the crystal's structure and ground state.", "r²SCAN can choose the wrong magnetic order, or give one to a crystal that really has none."], "caution": "The crystal's structure or ground state is in some doubt; see the notes after the results.", "structure": {"cell": {"a": 5.042, "c": 14.088}, "sites": [["Zn", "3a", 0, 0, 0], ["Au", "3b", 0, 0, 0.5], ["F", "18f", -0.0009, 0.3504, 0.7495]], "relaxed_in": "r²SCAN", "starting_structure": "a calculated one from the Alexandria database"}, "values": {"sites": {"Au": {"isomer_shift_mm_per_s": null, "quadrupole_splitting_mm_per_s": -2.43, "Vzz_1e21_V_per_m2": -22.9, "asymmetry": 0.04, "Vzz_axis": "towards a neighbouring F", "contact_hyperfine_field_T": null}}}, "ground_state": {"method": "r²SCAN", "program": "dft", "energy_above_hull_meV_per_atom": 48, "magnetic_order": "antiferromagnetic"}, "notes_on_the_results": {"notes": ["The parameters are for atoms at rest. Velocities are for the γ ray of 77.3 keV. The splitting has the sign of eQVzz, for the ground level's tabulated quadrupole moment Q of +547 mb (Stone, IAEA, INDC(NDS)-0833, 2021).", "At Au the isomer shift comes out as −1.84 mm/s.", "At Au the calculation gives a contact hyperfine field of size 28.5 T.", "By Löwdin's projections in the DFT code, Au's d orbitals hold 8.52 electrons, and dxy + dx²−y² − (dxz + dyz)/2 − dz² is −0.45, with z along the axis of Vzz. These counts move charge from anions to cations, so they compare only between sites with like neighbours, and to about 0.03 electron. A positive imbalance makes Vzz more positive, but uneven p orbitals, which aren't counted, often outweigh it.", "The isomer shift is against a source in Pt, from the density at the nucleus by a straight line that is fitted to the measured shifts of 12 sites. It misses those by nearly a fifth of their range, so the shift isn't given as a value.", "The remaining notes are on the crystal's structure and ground state.", "In its magnetic order, a distortion strains the crystal by up to 2.6% and shifts atoms by up to 0.10 Å, which is averaged out in the structure that is given.", "Without a U, the gap in r²SCAN of a compound with moments on an open d shell can be several times too narrow."]}, "run_times": {"this_property": ["r²SCAN single point with electric field gradients (16 atoms, 210 k-points, spin-polarised): 17 s on 16 vCPUs (Intel Xeon).", "r²SCAN single point (16 atoms, 210 k-points, spin-polarised): 30 s on 16 vCPUs (AMD EPYC).", "Together these used 13 vCPU-minutes."]}}